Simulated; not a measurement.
{"formula": "Cs2K2HgAs2", "space_group": "R-3m", "property": "relaxed structure and formation energy", "method": {"name": "r²SCAN+rVV10", "program": "our DFT code"}, "notes": ["A learned potential took the relaxation's first steps, and DFT finished it. No distortion of lower symmetry was looked for, except any that an order of spins or orbitals brings, so the crystal may be unstable against one.", "The values with spin–orbit coupling rest on a further run, with no atom moved. All the others leave it out. In our tests on six compounds, our DFT code and VASP differed by 0.01 eV per atom on average in the coupling's effect on the formation energy.", "The hull is built from a list of measured and predicted phases of these elements, in the same method. Most of those were relaxed by a learned potential and then loosely by DFT, which in a few left the potential's cell as it was.", "Our list of phases has no other structure of this formula, so none was compared.", "Without spin–orbit coupling, a narrow gap in r²SCAN+rVV10 of a compound of Sb, Te, Hg or Tl can be too wide as well as too narrow."], "structure": {"cell": {"a": 5.83, "c": 29.965}, "sites": [["Cs", "6c", 0, 0, 0.2045], ["K", "6c", 0, 0, 0.3821], ["Hg", "3a", 0, 0, 0], ["As", "6c", 0, 0, 0.0827]], "relaxed_in": "r²SCAN+rVV10", "before_relaxation": {"source": "a calculated one from the Open Quantum Materials Database", "space_group": "R-3m", "cell": {"a": 5.985, "c": 30.167}, "sites": [["Cs", "6c", 0, 0, 0.2071], ["K", "6c", 0, 0, 0.3865], ["Hg", "3a", 0, 0, 0], ["As", "6c", 0, 0, 0.0839]]}}, "values": {"formation_energy_eV_per_atom": -0.552, "energy_above_hull_meV_per_atom": 12, "cohesive_energy_eV_per_atom": 2.02, "band_gap_eV": 0.92, "gap_is_direct": false, "least_direct_gap_eV": 1.11, "density_g_per_cm3": 3.92, "volume_Å3_per_atom": 42.0, "magnetic_order": "none", "formation_energy_with_spin_orbit_eV_per_atom": -0.565, "band_gap_with_spin_orbit_eV": 0.92, "least_direct_gap_with_spin_orbit_eV": 1.02, "dimensions_of_bonding": 3, "is_polar": false, "nearest_neighbours_Å": {"Hg–As": 2.48, "K–As": 3.52, "Cs–As": 3.64}, "neighbours": {"Cs": "4 As (3 at 3.64 and 1 at 3.65 Å) [CsAs₄ tetrahedron]", "K": "3 As at 3.52 Å [KAs₃, with angles of 112°]", "Hg": "2 As at 2.48 Å (180° apart)", "As": "1 Hg at 2.48 Å, 3 K at 3.52 Å and 4 Cs (3 at 3.64 and 1 at 3.65 Å) [AsHgK₃Cs₄ cube]"}, "shortest_distances_of_other_pairs_Å": {"K–Hg": 3.67}, "lowest_mixture_of_other_formulas": [{"formula": "Cs4HgAs2", "space_group": "R-3m", "share_of_atoms": 0.5, "formation_energy_eV_per_atom": -0.578, "structure_is_by_analogy": true}, {"formula": "K4HgAs2", "space_group": "R-3m", "share_of_atoms": 0.5, "formation_energy_eV_per_atom": -0.549, "structure_is_from": "the Materials Project"}], "energy_above_that_mixture_meV_per_atom": 12}, "notes_on_the_results": {"notes": ["The formation energy is relative to bcc Cs, bcc K, solid Hg and grey As.", "No moments survive from a start with parallel spins.", "The band gap is indirect, from the zone-boundary point k = (0.5, 0, 0.5) to Γ. The least direct gap lies at Γ. Here k is in the reciprocal axes of the conventional cell."], "on_the_method": {"known_error": "On compounds with a large volume per atom in our tests, it missed measured formation enthalpies by 0.06 eV per atom and volumes by 1.7% on average. Its competing phases and elements may have used any of our builds. Put on one zero, their energies agreed within 0.13 meV per atom in nine of ten, but about one magnetic run in fifty ended in another state."}}, "run_times": {"relaxation_and_ground_state": ["The learned potential PET-MAD, first guess at the structure, which DFT may not use (7 atoms): 10 s on 4 vCPUs (AMD EPYC).", "Our DFT code, r²SCAN+rVV10 single point, 3 runs (7 atoms): from 12 s (49 k-points) to 19 s (200 k-points) on 4 vCPUs (Intel Xeon), summing to 48 s.", "Our DFT code, r²SCAN+rVV10 relaxation (7 atoms, 64 k-points, 6 steps): 24 s on 4 vCPUs (Intel Xeon).", "Our DFT code, r²SCAN+rVV10 relaxation (7 atoms, 196 k-points, 2 steps): 9 s on 16 vCPUs (Intel Xeon).", "Our DFT code, r²SCAN+rVV10 single point with band energies, 2 runs (7 atoms, 108 k-points): 19 s (bands at 8 k-points) and 39 s (bands at 51 k-points) on 4 vCPUs (Intel Xeon).", "Our DFT code, r²SCAN+rVV10+SOC single point with band energies (7 atoms, 49 k-points, bands at 9 k-points): 13 s on 16 vCPUs (Intel Xeon).", "Together these used 15 vCPU-minutes."]}}